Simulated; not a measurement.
{"formula": "Mn2CoIr9", "space_group": "P4/mmm", "property": "Bader charges", "method": {"name": "r²SCAN, with Bader's analysis of the density", "program": "our DFT code", "known_error": "In our tests on over 100 crystals, our DFT code's and VASP's mean charges of an element differed by 0.01 e in the median, and by about 0.3 e at most, in perchlorates, where our DFT code's match a calculation with all the electrons."}, "notes": ["Sites are numbered by element in the order of the structure's list, and are given only where an element's atoms differ by 0.05 e or more.", "A Bader charge is not an oxidation state: in a salt it's usually smaller, and in an alloy it also counts how the atoms share the space.", "Our own script averages the atoms' charges, and gives any maximum of the density on a bond between two like atoms of a non-metal or metalloid to those atoms.", "Electrons between the atoms, as in an electride, count as an atom's unless the density has a maximum there.", "The values leave out spin–orbit coupling.", "The remaining notes are on the crystal's structure and ground state.", "r²SCAN puts the magnetic metals Cr, Fe and Co too low in energy beside many of their compounds, so one that has been made can seem unstable, most of all where that element is among its competing phases.", "r²SCAN can give a metal moments that are too large, or that the real one lacks, and can choose the wrong order."], "structure": {"cell": {"a": 3.805, "c": 11.431}, "sites": [["Mn", "2g", 0, 0, 0.3314], ["Co", "1a", 0, 0, 0], ["Ir", "1c", 0.5, 0.5, 0], ["Ir", "2e", 0, 0.5, 0.5], ["Ir", "2h", 0.5, 0.5, 0.333], ["Ir", "4i", 0, 0.5, 0.1643]], "relaxed_in": "r²SCAN", "starting_structure": "a calculated one from the Alexandria database"}, "values": {"mean_charges_e": {"Mn": 1.03, "Co": 0.61, "Ir": -0.3}, "charges_of_unlike_sites_e": {"Ir1": -0.2, "Ir2": -0.34, "Ir3": -0.34, "Ir4": -0.28}, "mean_basin_volumes_Å3": {"Mn": 8.9, "Co": 9.3, "Ir": 15.4}}, "ground_state": {"method": "r²SCAN", "program": "our DFT code", "energy_above_hull_meV_per_atom": 30, "magnetic_order": "antiferromagnetic"}, "run_times": {"this_property": ["Our DFT code, r²SCAN single point with Bader charges (24 atoms, 324 k-points, spin-polarised): 65 s on 16 vCPUs (AMD EPYC)."]}}